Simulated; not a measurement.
{"formula": "SrRuO4F", "space_group": "C2/m", "property": "altermagnetism and spin splitting", "method": {"name": "r²SCAN", "program": "dft", "known_error": "Its classing of a given order agreed with a second analysis for all 137 antiferromagnets in our tests, so it is as sure as the calculated order and structure."}, "notes": ["The remaining notes are on the crystal's structure and ground state.", "r²SCAN can choose the wrong magnetic order, or give one to a crystal that really has none."], "caution": "The crystal's structure or ground state is in some doubt; see the notes after the results.", "values": {"is_altermagnet": false, "largest_spin_moment_within_a_sphere_μB": 0.36}, "structure": {"cell": {"a": 8.531, "b": 7.898, "c": 7.286, "beta": 99.05}, "sites": [["Sr", "4i", 0.1995, 0, 0.1509], ["Ru", "4i", 0.3238, 0, 0.7306], ["O", "4i", 0.2156, 0, 0.5131], ["O", "4i", 0.4826, 0, 0.3159], ["O", "8j", 0.1681, 0.3215, 0.128], ["F", "4i", 0.0748, 0, 0.8254]], "relaxed_in": "r²SCAN", "starting_structure": "a calculated one from the Alexandria database"}, "ground_state": {"method": "r²SCAN", "program": "dft", "energy_above_hull_meV_per_atom": 147, "magnetic_order": "antiferromagnetic"}, "notes_on_the_results": {"notes": ["In the calculated order, spins are opposed in all of the Ru–Ru pairs at 4.55 Å and in all at 4.85 Å. The real crystal's pattern can be another.", "It isn't an altermagnet, since a translation takes one spin's atoms to the other's, which makes the two spins' bands the same at every k-point. None of the orders that were searched is one.", "The remaining notes are on the crystal's structure and ground state.", "The crystal's relaxation moved far from the starting structure.", "Against the structure on which the magnetic orders were first compared, the lowest one's relaxation strains the crystal by up to 1.4% and shifts atoms by up to 0.09 Å.", "Without a U, the gap in r²SCAN of a compound with moments on an open d shell can be several times too narrow.", "The ground state leaves out spin–orbit coupling, which is strong on Ru, and can change or remove the moments, and with them the order and any gap."]}}